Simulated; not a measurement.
{"formula": "Sc5S2", "space_group": "C2/c", "property": "orbital make-up of the electronic states", "method": {"name": "r²SCAN, with Löwdin's projections of the states", "program": "our DFT code", "known_error": "In our tests on 61 crystals, our DFT code and VASP agreed within 0.05 eV on a centre and 1 point on a share nine times in ten, but another choice of orbitals often changes a share by 10 to 60% of itself, and typically moves a centre by 0.1 eV, or by 0.3 for an early metal's d and 0.7 for a metal's p."}, "notes": ["Our DFT code projects the states on free atoms' orbitals, made orthogonal by Löwdin's method, and our own script averages over energy, so counts and shares are approximate.", "A shell's centre is the mean energy of the middle 80% of its filled states, over all its element's atoms, and its marks are the means around their 10% and 90% points. Its count includes its share of the bonds, so a formally empty shell has one too.", "Energies are from the Fermi level, and states are counted down to −17 eV. A shell may have gaps between its marks, so its centre is a mean and needn't be a level. Weight in a distant band can pull a mark far out, and the centre too.", "Densities of states are of both spins, and are converged to about 5%, except beside narrow peaks and in dips. Those at the Fermi level are averaged over about 0.1 eV, so beside a steep edge they take in its tail.", "The rest of the states lies in shells that aren't named, such as most elements' outer s, or in no orbital, as between the atoms. Most metals' empty p shells aren't projected on, so their neighbours' counts and shares take in part of that weight.", "The d shell of Sc is wide enough to take in part of the neighbours' states, so its weight in the filled states and at the Fermi level can be too high."], "structure": {"cell": {"a": 14.944, "b": 6.071, "c": 6.316, "beta": 97.83}, "sites": [["Sc", "4e", 0, 0.0966, 0.25], ["Sc", "8f", 0.0987, 0.4421, 0.9179], ["Sc", "8f", 0.2202, 0.1228, 0.2882], ["S", "8f", 0.1153, 0.1761, 0.5955]], "relaxed_in": "r²SCAN", "starting_structure": "a calculated one from the Alexandria database"}, "values": {"filled_shells": {"Sc 3d": {"electrons_per_atom": 1.9, "centre_eV": -1.43, "lower_mark_eV": -6.3, "upper_mark_eV": -0.2}, "S 3p": {"electrons_per_atom": 4.7, "centre_eV": -5.5, "lower_mark_eV": -6.3, "upper_mark_eV": -4.6}}, "states_at_the_fermi_level_per_eV_per_atom": 0.83, "mean_states_per_eV_per_atom_in_ranges_from_the_fermi_level": {"−1.5 to 0 eV": 0.88, "−0.3 to 0 eV": 0.86, "0 to 0.3 eV": 0.85, "0 to 1.5 eV": 0.92}, "shares_at_the_fermi_level_percent": {"Sc 3d": 86, "S 3p": 2, "the rest": 12}, "states_at_the_fermi_level_per_eV_per_atom_of_its_element": {"Sc 3d": 1.0, "S 3p": 0.055}}, "ground_state": {"method": "r²SCAN", "program": "our DFT code", "energy_above_hull_meV_per_atom": 95, "magnetic_order": "none"}, "notes_on_the_results": {"notes": ["Within 1.5 eV of the Fermi level the density of states, per eV and atom and averaged over about 0.1 eV, is highest (1.38) at −0.40 eV. Within 1.5 eV of the Fermi level it is lowest (0.43) at −1.40 eV."]}, "run_times": {"this_property": ["Our DFT code, r²SCAN single point with density of states (14 atoms, 294 k-points, 1,584-point k-mesh for the density of states): 65 s on 16 vCPUs (AMD EPYC)."]}}